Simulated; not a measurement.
{"formula": "Ti5TaSn2", "space_group": "P-4m2", "property": "optical response and colour of a metal", "method": {"name": "r²SCAN", "program": "dft", "known_error": "In our tests on 21 metals, its reflectance near 633 nm missed the measured one by 4 percentage points in the median, but by 19 to 28 in copper, TiN and AuAl₂, and in an earlier test by 38 in VN."}, "notes": ["The spectrum is that of independent particles, without local fields or spin–orbit coupling. The free electrons' damping isn't calculated, but taken as 0.1 eV. The transitions between bands are smeared by 0.1 eV, and their lifetimes, which would smooth peaks and dips, are left out.", "A reflectance is a flat surface's at normal incidence, and the colour is that of its mirror reflection in daylight. They and ε are means over polarisations. The film is free-standing and has that mean ε, and the sunlight is AM1.5G. The sphere is far smaller than the wavelength, and a value for a range is a mean over photon energy.", "These are the figures of the magnetic order that is given, and can change much with that order. The plasma energy and colour can be far off if the moments are false.", "The lowest plasmon is taken as the first energy at which ε₁ rises through zero with an ε₂ under 2, or under 5 if that zero is sharp. The strongest peak of energy loss can lie far higher. Over 8 eV ε₁ often grazes zero, so the plasmon can be many eV wide, and another zero could have counted. Its energy hasn't been tested against measurement.", "The remaining notes are on the crystal's structure and ground state.", "r²SCAN can give a metal moments that are too large, or that the real one lacks, and can choose the wrong order."], "structure": {"cell": {"a": 5.268, "c": 5.248}, "sites": [["Ti", "1a", 0, 0, 0], ["Ti", "4k", 0.2484, 0.5, 0.2605], ["Ta", "1d", 0, 0, 0.5], ["Sn", "2g", 0, 0.5, 0.7559]], "relaxed_in": "r²SCAN", "starting_structure": "a calculated one from the Open Quantum Materials Database"}, "values": {"unscreened_plasma_energy_of_free_electrons_eV": 2.78, "least_unscreened_plasma_energy_over_polarisations_eV": 2.7, "polarisation_of_plasmon_and_onset": "none, as they are those of the mean ε", "lowest_plasmon_eV": 17.11, "interband_onset_eV": null, "reflectance_percent": {"450 nm": 50, "550 nm": 53, "633 nm": 56, "650 nm": 56}, "permittivity_at_633_nm": {"ε1": -0.69, "ε2": 23}, "interband_ε2": {"0.5 eV": 57, "0.75 eV": 45, "1 eV": 40, "1.25 eV": 32, "1.5 eV": 30, "2 eV": 22, "3 eV": 14, "5 eV": 7.3}, "plasmonic_quality_−ε1/ε2_at_633_nm": 0.03, "colour_CIELAB": {"L*": 78, "a*": 1, "b*": 3, "C*": 3}, "sunlight_absorbed_by_an_opaque_piece_percent": 43, "daylight_through_a_10_nm_film_percent": 23, "width_of_hyperbolic_range_eV": 0.0, "absorption_of_a_small_sphere_in_water_um2_per_um3": {"400 to 700 nm": 15, "700 to 1350 nm": 4.5}, "mean_interband_ε2_from_800_to_2500_nm": 39}, "ground_state": {"method": "r²SCAN", "program": "dft", "energy_above_hull_meV_per_atom": 36, "magnetic_order": "ferromagnetic"}, "notes_on_the_results": {"notes": ["The free electrons' plasma energy is 2.78 eV (2.7 across c and 2.9 along c). The mean ε₁ first rises through zero at 0.43 eV, but with an ε₂ of 70 that is too damped to count as a plasmon. The lowest zero that is sharp, or has little loss, is the plasmon at 17.11 eV.", "Up to 8 eV, the mean ε₂ of the transitions between bands has a local peak of 9.3 at 6.9 eV. It is already over 1 at 0.3 eV, the lowest energy that is looked at, so no onset is given. A clear window, in which it stays under 1 just above the plasmon, is looked for only where the plasmon lies under 5 eV.", "At 633 nm, by axis, ε is 0.35 + 21i across c and −2.8 + 25i along c. Depending on the polarisation, it reflects 55% across c and 59% along c, a contrast of 5 points by the unrounded values.", "The absorption of a small sphere of it in water has no strong, clear peak between 0.5 and 5 eV, but rises to 53 μm² per μm³ by 5 eV. The sphere's plasmon needs ε₁ near −3.5 and a small ε₂.", "From 2.47 eV to 2.97 eV, ε₁ is negative for one polarisation and positive for another, and that is the widest of several such stretches. But to count as hyperbolic it has to be larger in size than ε₂ in both, and no such range is 0.05 eV wide. Within that stretch it comes nearest at 2.68 eV, where ε is 1.1 + 15i across c and −4.1 + 17i along c."]}, "run_times": {"this_property": ["r²SCAN single point with independent-particle optics (8 atoms, 600 k-points, 150-point k-mesh for the optics, 127 bands, k·p interpolation between the k-points, spin-polarised): 2.5 min on 4 vCPUs (AMD EPYC)."]}}